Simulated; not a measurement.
{"step": "C2H4* → 2 CH2*", "face": "CoSi₂(111)", "about": "Part of a network of reactions for the thermal atomic layer deposition of CoSi2 on itself. The slab was cut from the crystal at rev-vdW-DF2's lattice (a = 5.349 Å), and is 10.7 Å thick, with its lowest 50% of atoms held and Si outermost. In rev-vdW-DF2 it had the lowest surface energy of 18 endings of 9 low-index faces that aren't polar, each in its smallest cell, at chemical potentials midway between those of the film's equilibria with its two neighbouring solids. In rev-vdW-DF2's tests of this slab with Cl, CO and an adatom, a finer k-mesh than the energies' moved an energy of adsorption by up to 0.02 eV (1.6%), a wider cell (where the site was the same) by 0.01 eV (1.2%), and more held layers by 0.09 eV (7.5%), where the percentages are of those energies' mean size.", "method": "Plane-wave PAW DFT in our DFT code. rev-vdW-DF2 made the structures and vibrations, from starts that learned potentials proposed, and r²SCAN+rVV10, optB88-vdW and RPBE are single points on those structures. optB88-vdW is close kin to rev-vdW-DF2, so their agreement shows little, and RPBE has no dispersion, so it binds large fragments too weakly. A star marks what is adsorbed. Each fragment is alone in its cell on a clean face, where a film that grows is crowded and rough. Energies are electronic, with no zero-point energy unless they say so. The slab is Co36Si72, with its lowest 54 atoms held, in a cell of 1.12 nm² by 25 Å, with a dipole correction. Its k-mesh is 2×2 shifted for structures and 3×3 shifted for energies, which are extrapolated from a Gaussian smearing of 0.2 eV. Each energy had a search for lower electronic states. rev-vdW-DF2's also tested for a magnet, and the other methods have spin only where it found one. Wavenumbers are with the slab held still, so by the reduced mass the stretch of a bond to one of its atoms is too low, by up to about half where that atom is much the lighter. Reactants and products are each at their lowest found, and apart, from runs that aren't among those timed here. Free molecules and solids were relaxed in rev-vdW-DF2 too, in cells and meshes of their own, and each method has one cutoff for them and the slab. Atoms count as bonded within 1.22 times the sum of their covalent radii plus 0.1 Å, and hollows of different stacking aren't told apart.", "search": "The learned potential PET-MAD began 18 scans and 40 guesses with the bonds half made, and refined the lowest, which it also tried at 24 other places. Another learned potential climbed from 32 copies of the lowest tops. DFT tried 2 of the lowest paths, and a lower one may exist. Moves between sites and conformers are taken to be faster than the step. One calculator jumped between all these structures, which is the likely cause of any warning on its trajectory's energy.", "known_errors": ["Against 15 barriers of small molecules on Ru, Rh, Ir and NiAl, derived from measurements (three are those of functionals that match molecular beams, one of them RPBE), the mean absolute error was 0.41 eV (46% of the mean size) in rev-vdW-DF2, 0.50 (55%) in r²SCAN+rVV10, 0.35 (39%) in optB88-vdW and 0.16 (18%) in RPBE. On average rev-vdW-DF2 put the 7 from the gas 0.56 eV (77%) too low, the 5 splittings on the surface 0.29 eV (31%) too low and the 3 recombinations 0.28 eV (22%) too high. In rev-vdW-DF2, 29 differences between them of over 0.2 eV (0.87 on average) were 58% off, and 86% had the right sign. So rev-vdW-DF2 missed our pass mark (0.2 eV and 25%, with differences under 50% off and 85% right in sign). RPBE met it. Trends between faces are barely tested. No measured case had a halogen, a precursor or a large ligand, or was on Mo or a silicide.", "A random 162 steps were searched again on PET-MAD alone, about three times as hard and from another seed. In rev-vdW-DF2 its top was over 0.1 eV lower (about 14% of a typical barrier) in 24, and that much higher in 11. Only 10 of the lower ones were converged saddles that lead to the products, and those were at most 0.5 eV lower.", "As a test of the program alone, VASP made r²SCAN+rVV10 single points on the same structures for 1099 steps of smaller fragments without spin. Its barriers differed from our DFT code's by a mean 0.004 eV (0.6% of their mean size), and by at most 0.03."], "outcome": "The top is a saddle that was converged on DFT's forces, with a negative curvature along its mode. DFT relaxations from its two sides gave the structures before and after it. Those could stop at 0.05 eV/Å, so either may be a shelf and no true minimum.", "top_above_the_reactants_eV": {"rev-vdW-DF2": 0.7, "r²SCAN+rVV10": 0.71, "optB88-vdW": 0.66, "RPBE": 0.75, "range": "0.09 eV, 13% of their mean size (0.05 eV without RPBE)"}, "top_above_the_free_molecule_eV": {"rev-vdW-DF2": -0.06, "r²SCAN+rVV10": -0.37, "optB88-vdW": 0.03, "RPBE": 0.65, "range": "1.02 eV, 368% of their mean size (0.40 eV without RPBE)", "signs": "differ, but only by RPBE's"}, "reaction_energy_eV": {"rev-vdW-DF2": -0.01, "r²SCAN+rVV10": -0.01, "optB88-vdW": -0.08, "RPBE": 0.03, "range": "0.11 eV, of values near zero (0.07 eV without RPBE)", "signs": "too near zero to tell"}, "rates": {"about": "By transition-state theory, at kT/h over the highest in free energy of the top and the two sides, with no tunnelling, diffusion or count of equivalent paths. Where two fragments meet, a constant is per site, and is to be multiplied by both coverages. The adsorbate's atoms vibrate harmonically on a rigid slab, with imaginary modes and those under 50 cm⁻¹ raised to that, which understates the entropy of what is loosely bound.", "°C": [200, 300, 400], "forward": {"rev-vdW-DF2_zero_point_change_to_the_top_eV": -0.06, "rev-vdW-DF2_prefactor_over_the_top_at_300_°C_per_s": "7.0e+12", "log10_rate_constant_per_s": {"rev-vdW-DF2": [5.9, 7.2, 8.1], "r²SCAN+rVV10": [5.8, 7.1, 8.0], "optB88-vdW": [6.5, 7.6, 8.4], "RPBE": [5.4, 6.8, 7.7], "range": [1.1, 0.8, 0.7], "range_without_RPBE": [0.7, 0.5, 0.4]}}, "backward": {"rev-vdW-DF2_zero_point_change_to_the_top_eV": 0.01, "rev-vdW-DF2_prefactor_over_the_top_at_300_°C_per_s": "4.4e+12", "log10_rate_constant_per_s": {"rev-vdW-DF2": [4.9, 6.3, 7.2], "r²SCAN+rVV10": [4.8, 6.1, 7.1], "optB88-vdW": [4.7, 6.1, 7.1], "RPBE": [4.8, 6.2, 7.2], "range": [0.2, 0.2, 0.1], "range_without_RPBE": [0.2, 0.2, 0.1]}}, "from_the_gas": {"about": "Of an ideal gas that is trapped at every collision, and then either leaves or takes this step, on 15 sites a nm².", "collisions_per_site_and_s_at_10_Pa": [15000.0, 14000.0, 13000.0], "log10_chance_per_collision": {"rev-vdW-DF2": [-3.5, -3.5, -3.5], "r²SCAN+rVV10": [-0.4, -0.8, -1.2], "optB88-vdW": [-4.4, -4.3, -4.1], "RPBE": [-11.0, -9.7, -8.8], "range": [10.6, 8.9, 7.6], "range_without_RPBE": [4.0, 3.5, 2.9]}}}, "in_rev-vdW-DF2": {"apart": {"C2H4*": "C to 1 Co and 1 Si (×2)", "CH2*": "C to 1 Co and 1 Si"}, "along_the_path": {"before": {"eV_against_the_top_on_the_structures_mesh": -0.72, "parting_C1–C4_Å": 1.5, "bonded": "C to 1 Co and 1 Si (×2)"}, "top": {"eV_against_the_top_on_the_structures_mesh": 0.0, "parting_C1–C4_Å": 2.18, "bonded": "C to 1 Co and 1 Si (×2)"}, "after": {"eV_against_the_top_on_the_structures_mesh": -0.08, "parting_C1–C4_Å": 2.58, "bonded": "C to 1 Co and 1 Si (×2)"}}, "at_the_top": {"bonds_to_the_slab_Å": {"C1–Si(s)": [1.86], "C1–Co(s)": [2.1], "C4–Si(s)": [1.86], "C4–Co(s)": [2.1]}, "own_bonds_Å": {"C1–H2": 1.1, "C1–H3": 1.09, "C4–H5": 1.1, "C4–H6": 1.09}, "bader_charge_e": -1.41, "bader_charges_e": {"C1": -0.8, "H2": 0.05, "H3": 0.05, "C4": -0.8, "H5": 0.05, "H6": 0.05}, "work_function_eV": {"clean": 5.15, "with_it": 4.7}, "d_band_centre_of_the_bonded_atoms_when_clean_eV": -1.26, "largest_move_of_a_slab_atom_Å": 0.39, "wavenumbers_cm-1": "268i 104 226 321 514 592 662 671 820 838 931 1013 1325 1355 2992 3002 3067 3087", "structure_Å": "C1 0.00 0.00 1.45; H2 -0.99 -0.14 1.90; H3 0.75 0.27 2.20; C4 1.09 -1.89 1.45; H5 0.47 -2.67 1.90; H6 1.70 -1.38 2.20; Co(s) 0.20 -1.15 -0.29; Si(s) 0.15 1.18 0.02; Si(s) 2.19 -2.35 0.02"}}, "notes": ["No barrier was sought between the gas and its adsorbed state."], "run_times": ["a search for a fragment's poses with the learned potential PET-MAD (114 atoms): 171 s on 16 vCPUs (AMD EPYC).", "a search for a step's saddles with the learned potential PET-MAD (114 atoms): 1,137 s on 16 vCPUs (AMD EPYC).", "rev-vdW-DF2 search for a saddle and its ends in our DFT code, with the learned potential PET-MAD choosing the steps (114 atoms): 576 s on 16 vCPUs (AMD EPYC).", "rev-vdW-DF2 relaxation of a slab in our DFT code (108 atoms): 32 s on 16 vCPUs (AMD EPYC).", "rev-vdW-DF2 single point on a slab in our DFT code, with a search for lower electronic states, 3 runs (108 to 114 atoms): 21 to 331 s each on 16 vCPUs (AMD EPYC).", "r²SCAN+rVV10 single point on a slab in our DFT code, with a search for lower electronic states, 2 runs (108 to 114 atoms): 135 to 208 s each on 16 vCPUs (AMD EPYC).", "optB88-vdW single point on a slab in our DFT code, with a search for lower electronic states, 2 runs (108 to 114 atoms): 38 to 62 s each on 16 vCPUs (AMD EPYC).", "RPBE single point on a slab in our DFT code, with a search for lower electronic states, 2 runs (108 to 114 atoms): 31 to 54 s each on 16 vCPUs (AMD EPYC).", "searches for saddles and their ends with a learned potential, and not DFT (114 atoms): 20 s on one shared H100.", "rev-vdW-DF2 force constants of an adsorbate by finite differences in our DFT code (114 atoms): 781 s on 16 vCPUs (AMD EPYC)."]}